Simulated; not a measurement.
{"material": "GaTe on MoSTe", "family": "stacked monolayers of unlike semiconductors", "design": {"first": "MoSTe", "second": "GaTe"}, "what": "The band offsets of one monolayer on another. The barrier for an electron is the second sheet's conduction edge less the first's, and for a hole the first's valence edge less the second's. Where a sheet's two faces are of different elements, the one named last faces the other sheet. A polar sheet's free structure may be given either way up. No sheet's stability was tested. Structures are Cartesian, in Å.", "method": "Each free sheet is relaxed in r²SCAN+rVV10 within its structure type, after a rough relaxation in PBEsol. Its band edges against the vacuum are HSE06's, with r²SCAN's shift by spin–orbit coupling. A slightly strained common cell, relaxed in r²SCAN+rVV10, adds the dipole that joining makes. It stands for a twisted or incommensurate stack, on which the spacing and binding depend. The sheets' mixing of states and screening of each other are left out, as are excitons, and an alloy is one ordered cell. All is in VASP, without spin polarisation.", "check_against_measurements": {"summary": "No barrier for electrons was scored against a measurement in this family. Five between dichalcogenides of Mo, W or Pt were missed by 0.07 eV on average (Baranowski 2017, Li 2021, Catanzaro 2023, Zhao 2024, Zhang 2025). The one that was found for another sheet, from MoS₂ into BN, is converted from two measurements for holes that disagree (Xing 2020, Huberich 2026), and the calculation is 1.3 eV under their mean. The barrier for holes failed its check, mostly through doubtful measurements that it missed by up to 2.8 eV, as from WSe₂ into SnS₂ (Zribi 2019). It was 0.4 to 0.5 eV too small into BN from three dichalcogenides (Ulstrup 2019, Sushko 2020, Magorrian 2022), and 0.4 too large from MoSe₂ into PbI₂ (Xiao 2020). From WS₂ into GaS it is 0.97 eV, against 0.58 for stoichiometric GaS and 0.92 for a sulphur-poor film (Lu 2021). The least change below is a guess from those misses. No binding energy was checked.", "properties": {"barrier for electrons": {"bar": "unchecked", "least_change_taken_as_resolved": "0.6 eV"}}, "failed": {"barrier for holes": "an error in a change of 1.12 eV, against a bar of 0.35 and 1.07 for predicting no change, mostly through three doubtful measurements among nine"}}, "caution": "Some of these results are doubtful; see the notes after them.", "first": {"name": "MoSTe", "formula": "MoTeS", "structure_type": "trigonal prisms, like MoS₂", "edges_against_the_facing_vacuum_eV": {"r2SCAN": {"valence": -4.525, "conduction": -3.407}, "HSE06": {"valence": -4.752, "conduction": -3.243}, "HSE06_with_spin_orbit_shift": {"valence": -4.738, "conduction": -3.248}}, "edges_in_this_cell's_zone": ["0.06 Å⁻¹ from Γ", "K"], "gap_eV": 1.49, "least_direct_gap_eV": 1.747, "vacuum_rise_from_far_to_facing_side_eV": -1.564, "before_relaxing": {"symbols": ["S", "Mo", "Te"], "cell": [[3.1571, 0.0, 0.0], [-1.57855, 2.734129, 0.0], [0.0, 0.0, 17.622371]], "positions": [[-0.0, 1.822753, 7.0], [0.0, 0.0, 8.576602], [-0.0, 1.822753, 10.622371]]}, "relaxed": {"symbols": ["S", "Mo", "Te"], "cell": [[3.353592, 0.0, 0.0], [-1.676796, 2.904296, 0.0], [0.0, 0.0, 17.358721]], "positions": [[-0.0, 1.936197, 7.0], [-0.0, 0.0, 8.468787], [-0.0, 1.936197, 10.358721]]}}, "second": {"name": "GaTe", "formula": "GaTe", "structure_type": "like GaSe, with pairs of bonded cations", "edges_against_the_facing_vacuum_eV": {"r2SCAN": {"valence": -5.518, "conduction": -3.681}, "HSE06": {"valence": -5.756, "conduction": -3.521}, "HSE06_with_spin_orbit_shift": {"valence": -5.625, "conduction": -3.519}}, "edges_in_this_cell's_zone": ["0.13 Å⁻¹ from Γ", "M"], "gap_eV": 2.105, "least_direct_gap_eV": 2.52, "vacuum_rise_from_far_to_facing_side_eV": -0.0, "before_relaxing": {"symbols": ["Te", "Ga", "Ga", "Te"], "cell": [[4.004, 0.0, 0.0], [-2.002, 3.467566, 0.0], [0.0, 0.0, 18.819911]], "positions": [[0.0, 2.31171, 7.0], [0.0, 0.0, 8.189956], [0.0, 0.0, 10.629956], [0.0, 2.31171, 11.819911]]}, "relaxed": {"symbols": ["Te", "Ga", "Ga", "Te"], "cell": [[4.06497, 0.0, 0.0], [-2.032485, 3.520367, 0.0], [0.0, 0.0, 18.949462]], "positions": [[-0.0, 2.346911, 7.0], [-0.0, 0.0, 8.26209], [-0.0, 0.0, 10.687373], [-0.0, 2.346911, 11.949462]]}}, "alignment": "type II, with electrons in GaTe and holes in MoSTe, 1.25 eV apart", "barriers_from_first_into_second_eV": {"electron": -0.237, "hole": 0.853}, "stack": {"principal_strains": [[0.0043, 0.0043], [-0.0042, -0.0042]], "spacing_A": 3.922, "rigid_binding_meV_per_A2": 14.28, "rise_of_second_sheet_by_the_dipole_eV": 0.034, "before_relaxing": {"symbols": ["S", "Mo", "Te", "S", "Mo", "Te", "S", "Mo", "Te", "S", "Mo", "Te", "S", "Mo", "Te", "S", "Mo", "Te", "S", "Mo", "Te", "S", "Mo", "Te", "S", "Mo", "Te", "S", "Mo", "Te", "S", "Mo", "Te", "S", "Mo", "Te", "S", "Mo", "Te", "Te", "Ga", "Ga", "Te", "Te", "Ga", "Ga", "Te", "Te", "Ga", "Ga", "Te", "Te", "Ga", "Ga", "Te", "Te", "Ga", "Ga", "Te", "Te", "Ga", "Ga", "Te", "Te", "Ga", "Ga", "Te", "Te", "Ga", "Ga", "Te", "Te", "Ga", "Ga", "Te"], "cell": [[12.143339, 0.0, 0.0], [-6.071669, 10.51644, 0.0], [0.0, 0.0, 25.890183]], "positions": [[-1.401155, 8.359222, 7.0], [-2.802309, 9.707483, 8.468787], [-1.401155, 8.359222, 10.358721], [1.868206, 7.550265, 7.0], [0.467052, 8.898526, 8.468787], [1.868206, 7.550265, 10.358721], [5.137566, 6.741308, 7.0], [3.736412, 8.089569, 8.468787], [5.137566, 6.741308, 10.358721], [8.406927, 5.932351, 7.0], [7.005772, 7.280612, 8.468787], [8.406927, 5.932351, 10.358721], [-0.467052, 5.123394, 7.0], [-1.868206, 6.471655, 8.468787], [-0.467052, 5.123394, 10.358721], [2.802309, 4.314437, 7.0], [1.401155, 5.662698, 8.468787], [2.802309, 4.314437, 10.358721], [6.071669, 3.50548, 7.0], [4.670515, 4.853742, 8.468787], [6.071669, 3.50548, 10.358721], [9.34103, 2.696523, 7.0], [7.939875, 4.044785, 8.468787], [9.34103, 2.696523, 10.358721], [0.467051, 1.887566, 7.0], [-0.934103, 3.235828, 8.468787], [0.467051, 1.887566, 10.358721], [3.736412, 1.078609, 7.0], [2.335257, 2.426871, 8.468787], [3.736412, 1.078609, 10.358721], [7.005772, 0.269653, 7.0], [5.604618, 1.617914, 8.468787], [7.005772, 0.269653, 10.358721], [4.203463, 9.977136, 7.0], [8.873978, 0.808957, 8.468787], [4.203463, 9.977136, 10.358721], [-4.670515, 9.168179, 7.0], [0.0, 0.0, 8.468787], [-4.670515, 9.168179, 10.358721], [-1.71389, 6.012467, 18.890183], [-3.737779, 7.18096, 17.628093], [-3.737779, 7.18096, 15.20281], [-1.71389, 6.012467, 13.940721], [2.33389, 6.012467, 18.890183], [0.31, 7.18096, 17.628093], [0.31, 7.18096, 15.20281], [2.33389, 6.012467, 13.940721], [6.381669, 6.012467, 18.890183], [4.35778, 7.18096, 17.628093], [4.35778, 7.18096, 15.20281], [6.381669, 6.012467, 13.940721], [0.31, 2.506987, 18.890183], [-1.71389, 3.67548, 17.628093], [-1.71389, 3.67548, 15.20281], [0.31, 2.506987, 13.940721], [4.357779, 2.506987, 18.890183], [2.33389, 3.67548, 17.628093], [2.33389, 3.67548, 15.20281], [4.357779, 2.506987, 13.940721], [8.405559, 2.506987, 18.890183], [6.381669, 3.67548, 17.628093], [6.381669, 3.67548, 15.20281], [8.405559, 2.506987, 13.940721], [-3.73778, 9.517947, 18.890183], [0.31, 0.17, 17.628093], [0.31, 0.17, 15.20281], [-3.73778, 9.517947, 13.940721], [0.31, 9.517947, 18.890183], [4.35778, 0.17, 17.628093], [4.35778, 0.17, 15.20281], [0.31, 9.517947, 13.940721], [4.357779, 9.517947, 18.890183], [8.405559, 0.17, 17.628093], [8.405559, 0.17, 15.20281], [4.357779, 9.517947, 13.940721]]}, "relaxed": {"symbols": ["S", "Mo", "Te", "S", "Mo", "Te", "S", "Mo", "Te", "S", "Mo", "Te", "S", "Mo", "Te", "S", "Mo", "Te", "S", "Mo", "Te", "S", "Mo", "Te", "S", "Mo", "Te", "S", "Mo", "Te", "S", "Mo", "Te", "S", "Mo", "Te", "S", "Mo", "Te", "Te", "Ga", "Ga", "Te", "Te", "Ga", "Ga", "Te", "Te", "Ga", "Ga", "Te", "Te", "Ga", "Ga", "Te", "Te", "Ga", "Ga", "Te", "Te", "Ga", "Ga", "Te", "Te", "Ga", "Ga", "Te", "Te", "Ga", "Ga", "Te", "Te", "Ga", "Ga", "Te"], "cell": [[12.143339, 0.0, 0.0], [-6.071669, 10.51644, 0.0], [0.0, 0.0, 26.233404]], "positions": [[-1.400086, 8.357648, 7.003445], [-2.802442, 9.706217, 8.466873], [-1.402415, 8.35879, 10.357768], [1.865848, 7.550112, 7.002563], [0.466335, 8.8991, 8.468694], [1.867851, 7.554126, 10.354285], [5.137405, 6.7407, 7.001548], [3.734962, 8.089653, 8.463926], [5.133851, 6.744204, 10.351893], [8.408071, 5.932229, 7.00331], [7.004782, 7.279176, 8.466038], [8.40738, 5.93182, 10.355307], [-0.46607, 5.125741, 7.002502], [-1.867489, 6.471397, 8.469483], [-0.463438, 5.12075, 10.353986], [2.802424, 4.315351, 7.002951], [1.401768, 5.663078, 8.468335], [2.802191, 4.312095, 10.354231], [6.071613, 3.505545, 7.002853], [4.670435, 4.853694, 8.468074], [6.073292, 3.50609, 10.355388], [9.340955, 2.697313, 7.000345], [7.940347, 4.045189, 8.466886], [9.347087, 2.696885, 10.346119], [0.468405, 1.887892, 7.000333], [-0.932491, 3.236433, 8.462657], [0.46779, 1.882295, 10.341733], [3.736591, 1.078001, 7.002035], [2.336636, 2.426141, 8.464827], [3.734321, 1.075256, 10.353246], [7.00436, 0.269202, 7.002538], [5.604275, 1.618358, 8.467773], [7.007857, 0.27339, 10.351997], [4.202383, 9.977431, 7.0], [8.873366, 0.810645, 8.461891], [4.202651, 9.981373, 10.340084], [-4.670156, 9.166498, 7.001465], [-0.000178, -0.000863, 8.45931], [-4.67645, 9.166516, 10.346829], [-1.71392, 6.01253, 19.233404], [-3.737698, 7.178029, 17.966912], [-3.736121, 7.175846, 15.543049], [-1.716113, 6.014226, 14.267902], [2.333766, 6.012427, 19.23314], [0.309997, 7.179256, 17.966596], [0.308329, 7.178715, 15.542012], [2.332979, 6.011289, 14.269568], [6.381802, 6.012809, 19.233346], [4.357613, 7.180295, 17.966218], [4.358542, 7.179175, 15.541843], [6.383864, 6.011811, 14.270236], [0.30917, 2.507261, 19.232128], [-1.717007, 3.677999, 17.967072], [-1.717108, 3.67917, 15.543702], [0.307463, 2.512017, 14.278206], [4.358133, 2.5073, 19.232334], [2.333004, 3.676344, 17.967027], [2.332681, 3.679006, 15.543244], [4.359082, 2.509023, 14.271536], [8.405964, 2.506884, 19.23319], [6.384006, 3.677073, 17.967009], [6.384995, 3.677376, 15.544123], [8.401293, 2.506495, 14.274044], [-3.737847, 9.51776, 19.232072], [0.308867, 0.170395, 17.967225], [0.308574, 0.170418, 15.542716], [-3.732574, 9.519631, 14.274365], [0.310494, 9.517604, 19.232612], [4.358689, 0.170212, 17.967433], [4.359351, 0.169036, 15.542292], [0.310596, 9.514025, 14.269736], [4.357965, 9.517727, 19.232389], [8.406579, 0.170239, 17.966922], [8.405047, 0.171413, 15.542489], [4.358938, 9.513646, 14.278789]]}}, "notes_on_the_results": {"warnings": ["One barrier is too near zero for this method to settle the type of alignment."]}, "run_times": ["r²SCAN+rVV10 relaxation of a free sheet in VASP, on 10×10 k-points (3 atoms): 472 s on 16 vCPUs (Intel Xeon).", "r²SCAN and HSE06 bands of a free sheet in VASP, on 18×18 k-points (3 atoms): 262 s on 16 vCPUs (Intel Xeon).", "r²SCAN bands of a free sheet with spin–orbit coupling in VASP, on 36×36 k-points (3 atoms): 470 s on 16 vCPUs (Intel Xeon).", "r²SCAN+rVV10 relaxation of a free sheet in VASP, on 8×8 k-points (4 atoms): 214 s on 16 vCPUs (AMD EPYC).", "r²SCAN and HSE06 bands of a free sheet in VASP, on 12×12 k-points (4 atoms): 243 s on 16 vCPUs (AMD EPYC).", "r²SCAN bands of a free sheet with spin–orbit coupling in VASP, on 24×24 k-points (4 atoms): 736 s on 16 vCPUs (AMD EPYC).", "r²SCAN+rVV10 search for the stack's spacing in VASP, on 2×2 k-points (75 atoms): 2,958 s on 60 vCPUs (AMD EPYC).", "r²SCAN+rVV10 relaxation of the stack in VASP, on 2×2 k-points (75 atoms): 1,203 s on 60 vCPUs (AMD EPYC).", "r²SCAN+rVV10 energy and dipole of the stack in VASP, on 2×2 k-points (75 atoms): 714 s on 60 vCPUs (AMD EPYC).", "r²SCAN+rVV10 energy and dipole of the stack's lower sheet in VASP, on 2×2 k-points (39 atoms): 740 s on 60 vCPUs (AMD EPYC).", "r²SCAN+rVV10 energy and dipole of the stack's upper sheet in VASP, on 2×2 k-points (36 atoms): 390 s on 60 vCPUs (AMD EPYC)."]}